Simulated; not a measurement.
{"formula": "SrPaNb2O8", "space_group": "I-4", "property": "refractive index and optical absorption", "method": {"name": "r²SCAN by independent particles, moved to HSE06's gap, without excitons, local fields, phonons or spin–orbit coupling", "program": "dft", "known_error": "We have no test on magnets, and in our tests on 54 other crystals with direct gaps over 1.2 eV, it missed the refractive index measured below the gap by 3% on average."}, "notes": ["Spin–orbit coupling, which is left out, splits a partly filled f shell, and may change the gap and this spectrum markedly.", "The onsets share the error of HSE06's gap. We have no test on such magnets, and in our tests on four magnetic dioxides of actinides HSE06 missed the measured gap by 0.3 eV on average.", "The remaining notes are on the crystal's structure and ground state.", "Few compounds of Pa have been made, so a missing competing phase is likelier than usual.", "A partly filled 5f shell has several states in r²SCAN, and a calculation can end in one that is up to 0.1 eV per atom above the lowest, with another gap and another ranking of the magnetic orders.", "r²SCAN puts the filled 5f levels of protactinium too high and the empty ones too low, so the real gap may be much wider than r²SCAN's, as it was by 1.5 to 2 eV in our tests of three dioxides.", "With spin–orbit coupling a gap in r²SCAN is usually too narrow, so it needn't be nearer the real one than the gap without.", "r²SCAN can choose the wrong magnetic order, or give one to a crystal that really has none."], "caution": "Some of these results are doubtful; see the notes after them.", "structure": {"cell": {"a": 5.343, "c": 11.432}, "sites": [["Sr", "2a", 0, 0, 0], ["Pa", "2c", 0, 0.5, 0.25], ["Nb", "2b", 0, 0, 0.5], ["Nb", "2d", 0, 0.5, 0.75], ["O", "8g", 0.156, 0.2446, 0.4084], ["O", "8g", 0.1786, 0.7449, 0.8316]], "relaxed_in": "r²SCAN", "starting_structure": "a calculated one from the Alexandria database"}, "values": {"refractive_index_at_long_wavelengths": 2.08, "electronic_permittivity": 4.34, "refractive_index_at_589_nm": 2.18, "refractive_index_at_589_nm_by_polarisation": {"across c": 2.19, "along c": 2.15}, "birefringence_at_long_wavelengths": 0.057, "birefringence_at_589_nm": 0.045, "abbe_number": null, "onset_of_direct_absorption_at_1_per_μm_eV": 2.33, "onset_above_band_gap_eV": 0.04, "onset_of_direct_absorption_at_10_per_μm_eV": 6.07, "direct_absorption_at_589_nm_per_μm": 0, "efficiency_of_an_ideal_solar_cell_0.5_μm_thick_by_direct_absorption_percent": 14.3}, "ground_state": {"method": "r²SCAN", "program": "dft", "energy_above_hull_meV_per_atom": 56, "magnetic_order": "antiferromagnetic"}, "notes_on_the_results": {"notes": ["Every transition is moved up by 1.66 eV, which makes the least direct gap 2.33 eV, as in HSE06. The band gap in HSE06 is 2.29 eV, and without phonons nothing is absorbed between the two.", "The transition across r²SCAN's least direct gap is forbidden or nearly so: its Kane energy 2|p|²/m is under 0.01 eV. No transition at that point up to 3.0 eV higher has a mean Kane energy of 1 eV.", "The polarisations' onsets lie close together: their spread, from where one reaches 1 per μm to where all do, is 0.02 eV.", "Up to 9 eV, the mean ε₂, smoothed by 0.1 eV, has peaks of 0.95 at 3.0 eV, 0.30 at 5.1 eV and 5.4 at 7.2 eV.", "The mean index rises by 0.0273 from 656 to 486 nm, for an Abbe number of 43.2, which doesn't count, since the crystal absorbs at or near those wavelengths.", "Sunlight (AM1.5G) offers 9.1 mA/cm² above the band gap of 2.29 eV, of which a film 500 nm thick on a mirror, with no reflection at its front, absorbs 7.8. With only the radiative loss of a perfect absorber with that gap, a film's efficiency would be 14.3%. That is as uncertain as the absorption near the edge.", "The shift exceeds the gap that it corrects, so the strength of the absorption near the edge is uncertain. Where that absorption is strong, the index is uncertain too, even at long wavelengths. In a magnet one shift for all transitions is crude, and those within an ion's own shell, which colour many such crystals, are missing. With Pa, spin–orbit coupling could lower the edge by anything from almost nothing to about 1.2 eV, and no value from this spectrum is corrected for that. If p, d or f levels of Pa form a band edge, spin–orbit coupling mixes them, which can brighten a weak or forbidden transition, though not one that parity forbids. r²SCAN misplaces the f levels of Pa, so the transitions from or to them are unreliable.", "The order of its spins splits polarisations that the given structure makes alike, so the spread of the onsets is unsure, and the birefringence may owe something to that order.", "The remaining notes are on the crystal's structure and ground state.", "The ground state's moments on protactinium are the spins alone, without the orbital moments that spin–orbit coupling brings. The real moments on protactinium, and their order, may be quite different, or they may vanish."]}, "run_times": {"this_property": ["HSE06 single point with band energies, 2 runs (24 atoms, 3×3×3 k-mesh, bands at 9 k-points, spin-polarised): 8.1 to 12 min each on 16 vCPUs (Intel Xeon).", "PBEsol+U single point, 2 runs (24 atoms, 8 k-points, spin-polarised): 22 to 24 s each on 4 vCPUs (Intel Xeon).", "PBEsol+U search for the lowest filling of the orbitals (24 atoms, 8 k-points, spin-polarised, light settings): 40 s on 4 vCPUs (Intel Xeon).", "r²SCAN single point with independent-particle optics, 2 runs (24 atoms, 128 k-points, spin-polarised): 84 s (1 k-point for the optics, 85 empty bands) and 21 min (125 empty bands, k·p interpolation between the k-points) on 16 vCPUs (Intel Xeon).", "Together these used 11 vCPU-hours."]}}